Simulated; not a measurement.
{"formula": "K6O2IBr", "space_group": "P4/mmm", "property": "effective masses", "method": {"name": "r²SCAN+rVV10 without spin–orbit coupling or phonons, as the bare bands' conductivity masses, averaged over each edge's carriers at 300 K", "program": "The DFT code and BoltzTraP2 26.3.1", "known_error": "In our tests against HSE06 with spin–orbit coupling, r²SCAN's mean masses were 8% off for the electrons of 12 semiconductors and 13% off for the holes of nine, which were mostly too light."}, "notes": ["A carrier's mass is the harmonic mean over directions.", "The distance to the next band is the least at one k-point, among the states within 0.1 eV of the edge.", "The remaining notes are on the crystal's structure and ground state.", "The gap in r²SCAN+rVV10 is typically 20 to 30% too narrow, by our tests."], "structure": {"cell": {"a": 7.354, "c": 5.196}, "sites": [["K", "2e", 0, 0.5, 0.5], ["K", "4j", 0.2552, 0.2552, 0], ["O", "2f", 0, 0.5, 0], ["I", "1b", 0, 0, 0.5], ["Br", "1d", 0.5, 0.5, 0.5]], "relaxed_in": "r²SCAN+rVV10", "starting_structure": "a calculated one, made by putting other elements into a structure from the Materials Project or the Crystallography Open Database and relaxing it with the learned potential PET-OMat"}, "values": {"electron_mass_mₑ": 0.38, "electron_density_of_states_mass_mₑ": 0.37, "effective_density_of_conduction_states_at_300_K_per_cm3": 5.6e+18, "conduction_bottom_at": "Γ", "distance_to_the_next_conduction_band_eV": 1.1, "hole_mass_mₑ": 1.9, "hole_masses_by_direction_mₑ": {"in the ab plane": 2.0, "along c": 1.7}, "hole_density_of_states_mass_mₑ": 4.9, "effective_density_of_valence_states_at_300_K_per_cm3": 2.7e+20, "valence_top_at": "Γ", "distance_to_the_next_valence_band_eV": 0.0}, "ground_state": {"method": "r²SCAN+rVV10", "program": "dft", "energy_above_hull_meV_per_atom": 2, "magnetic_order": "none"}, "run_times": {"this_property": ["r²SCAN+rVV10 single point with band energies (10 atoms, 45 k-points, bands at 30 k-points): 20 s on 4 vCPUs (Intel Xeon).", "r²SCAN+rVV10 single point with band energies, 5 runs (10 atoms, 45 k-points): from 8 s to 13 s (both of those: bands at 320 k-points) on 16 vCPUs, summing to 51 s.", "BoltzTraP2, band interpolation and Boltzmann transport (10 atoms, 7 bands, 460 irreducible k-points): 9 s on 4 vCPUs (Intel Xeon).", "Together these used 16 vCPU-minutes."]}}